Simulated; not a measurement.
{"formula": "HfZr2In3", "space_group": "Cmmm", "property": "Bader charges", "method": {"name": "r²SCAN, with Bader's analysis of the density", "program": "our DFT code", "known_error": "In our tests on over 100 crystals, our DFT code's and VASP's mean charges of an element differed by 0.01 e in the median, and by about 0.3 e at most, in perchlorates, where our DFT code's match a calculation with all the electrons."}, "notes": ["A Bader charge is not an oxidation state: in a salt it's usually smaller, and in an alloy it also counts how the atoms share the space.", "Our own script averages the atoms' charges, and gives any maximum of the density on a bond between two like atoms of a non-metal or metalloid to those atoms.", "Electrons between the atoms, as in an electride, count as an atom's unless the density has a maximum there.", "The values leave out spin–orbit coupling."], "structure": {"cell": {"a": 4.427, "b": 13.294, "c": 4.431}, "sites": [["Hf", "2a", 0, 0, 0], ["Zr", "4i", 0, 0.3346, 0], ["In", "2c", 0.5, 0, 0.5], ["In", "4j", 0, 0.166, 0.5]], "relaxed_in": "r²SCAN", "starting_structure": "a calculated one from the Alexandria database"}, "values": {"mean_charges_e": {"Hf": 0.77, "Zr": 0.88, "In": -0.84}, "mean_basin_volumes_Å3": {"Hf": 19.0, "Zr": 18.2, "In": 25.0}}, "ground_state": {"method": "r²SCAN", "program": "our DFT code", "energy_above_hull_meV_per_atom": 0, "magnetic_order": "none"}, "run_times": {"this_property": ["Our DFT code, r²SCAN single point with Bader charges (6 atoms, 672 k-points): 22 s on 4 vCPUs (AMD EPYC)."]}}